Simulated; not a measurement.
{"formula": "La3Fe4Si4", "space_group": "I-43m", "property": "altermagnetism and spin splitting", "method": {"name": "r²SCAN", "program": "dft", "known_error": "Its classing of a given order agreed with a second analysis for all 137 antiferromagnets in our tests, so it is as sure as the calculated order and structure."}, "notes": ["The remaining notes are on the crystal's structure and ground state.", "r²SCAN puts the magnetic metals Cr, Fe and Co too low in energy beside many of their compounds, so one that has been made can seem unstable, most of all where that element is among its competing phases.", "r²SCAN can give a metal moments that are too large, or that the real one lacks, and can choose the wrong order."], "values": {"is_altermagnet": false, "largest_spin_moment_within_a_sphere_μB": 2.39, "best_other_order_less_best_altermagnet_meV_per_magnetic_atom": -5.2}, "structure": {"cell": {"a": 7.464}, "sites": [["La", "6b", 0, 0.5, 0.5], ["Fe", "8c", 0.1266, 0.1266, 0.1266], ["Si", "8c", 0.3096, 0.3096, 0.3096]], "relaxed_in": "r²SCAN", "starting_structure": "a calculated one from the Alexandria database"}, "ground_state": {"method": "r²SCAN", "program": "dft", "energy_above_hull_meV_per_atom": 109, "magnetic_order": "antiferromagnetic"}, "notes_on_the_results": {"notes": ["In the calculated order, spins are parallel out to 2.67 Å, and opposed in all of the Fe–Fe pairs at 4.55 Å and in none at 5.89 Å. The real crystal's pattern can be another.", "It isn't an altermagnet, since a translation takes one spin's atoms to the other's, which makes the two spins' bands the same at every k-point. Of the orders that were searched, the best altermagnet lies 5.2 meV per Fe higher."]}}